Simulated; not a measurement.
{"material": "FeAl on Si(110)", "family": "metallic compounds on silicon and germanium", "design": {"semiconductor": "Si", "face": "(110)", "contact": "FeAl"}, "method": "Our DFT code. The contact is strained by up to 7% to fit the semiconductor's face, in up to eight orientations. For each, the learned potential PET-MAD searches where the two crystals end and how their outer atoms lie. Cells are ranked by its interface energy plus its energy for straining 1 nm of the contact. The lowest four, of those within 0.4 J/m² of the lowest, are relaxed in r²SCAN with PAW at 480 eV. Each alternates semiconductor and contact, with no vacuum and two interfaces, which are searched separately. Unless the face is polar, its barrier is the mean of the two. The electrostatic potential in the semiconductor's middle places the bulk's HSE06 band edges against r²SCAN's Fermi level, and the result is the mean over the cells. A cell's k-mesh is shifted to leave out the zone's centre and its other high-symmetry points, so that r²SCAN's narrow gap holds the Fermi level back less. VASP supplied the edges' small steps from the k-mesh to the true extrema, and the valence edge's rise by spin–orbit coupling.", "check_against_measurements": {"summary": "This method failed its comparison with measurements on such contacts. Against published barriers of 12 compound contacts on Si and Ge, half of them sputtered nitrides and most with one reading, it was 0.30 eV off (root mean square). The difference between two contacts was 0.36 eV off, which is worse than the 0.26 eV of predicting none, and had the right sign in only 7 of 18 pairs that differ by 0.2 eV or more. Three of the nitrides, including the worst miss, had an amorphous layer at the interface, which the calculation lacks, but it fails without them too. SiGe and interface energies are unchecked. So these values are this method's, and aren't known to be a real contact's.", "properties": {}}, "no_result": "1 of its 1 cells gave no result, as their electrons didn't reach self-consistency, their distances or energies were impossible, or their runs were lost.", "run_times": ["structure search with the learned potential PET-MAD, 6 runs (107 to 235 atoms): 547 to 1,319 s each on 16 vCPUs (AMD EPYC)."]}